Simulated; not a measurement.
{"formula": "Rb3K3Te2S4", "space_group": "P-62m", "property": "Bader charges", "method": {"name": "r²SCAN+rVV10, with Bader's analysis of the density", "program": "our DFT code", "known_error": "In our tests on over 100 crystals, our DFT code's and VASP's mean charges of an element differed by 0.01 e in the median, and by about 0.3 e at most, in perchlorates, where our DFT code's match a calculation with all the electrons."}, "notes": ["A Bader charge is not an oxidation state: in a salt it's usually smaller, and in an alloy it also counts how the atoms share the space.", "Our own script averages the atoms' charges, and gives any maximum of the density on a bond between two like atoms of a non-metal or metalloid to those atoms.", "The values leave out spin–orbit coupling.", "The remaining notes are on the crystal's structure and ground state.", "Without spin–orbit coupling, a narrow gap in r²SCAN+rVV10 of a compound of Sb, Te, Hg or Tl can be too wide as well as too narrow.", "With spin–orbit coupling a gap in r²SCAN+rVV10 is usually too narrow, so it needn't be nearer the real one than the gap without."], "structure": {"cell": {"a": 8.91, "c": 6.272}, "sites": [["Rb", "3f", 0.382, 0, 0], ["K", "3g", 0.6614, 0, 0.5], ["Te", "2e", 0, 0, 0.2218], ["S", "4h", "1/3", "2/3", 0.3293]], "relaxed_in": "r²SCAN+rVV10", "starting_structure": "a calculated one from the Open Quantum Materials Database"}, "values": {"mean_charges_e": {"Rb": 0.8, "K": 0.8, "Te": -0.78, "S": -0.81}, "mean_basin_volumes_Å3": {"Rb": 31.0, "K": 22.5, "Te": 53.3, "S": 37.6}}, "ground_state": {"method": "r²SCAN+rVV10", "program": "our DFT code", "energy_above_hull_meV_per_atom": 30, "magnetic_order": "none"}, "notes_on_the_results": {"notes": ["The basins leave out 3% of the cell, where the density is under 0.001 electrons per bohr³."]}, "run_times": {"this_property": ["Our DFT code, r²SCAN+rVV10 single point with Bader charges (12 atoms, 150 k-points): 63 s on 4 vCPUs (Intel Xeon)."]}}